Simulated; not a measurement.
{"formula": "Fe5Ge", "space_group": "P-3m1", "property": "Bader charges", "method": {"name": "r²SCAN, with Bader's analysis of the density", "program": "our DFT code", "known_error": "In our tests on over 100 crystals, our DFT code's and VASP's mean charges of an element differed by 0.01 e in the median, and by about 0.3 e at most, in perchlorates, where our DFT code's match a calculation with all the electrons."}, "notes": ["Sites are numbered by element in the order of the structure's list, and are given only where an element's atoms differ by 0.05 e or more.", "A Bader charge is not an oxidation state: in a salt it's usually smaller, and in an alloy it also counts how the atoms share the space.", "Our own script averages the atoms' charges, and gives any maximum of the density on a bond between two like atoms of a non-metal or metalloid to those atoms.", "Electrons between the atoms, as in an electride, count as an atom's unless the density has a maximum there.", "The remaining notes are on the crystal's structure and ground state.", "r²SCAN puts the magnetic metals Cr, Fe and Co too low in energy beside many of their compounds, so one that has been made can seem unstable, most of all where that element is among its competing phases.", "r²SCAN can give a metal moments that are too large, or that the real one lacks, and can choose the wrong order."], "values": {"mean_charges_e": {"Fe": 0.08, "Ge": -0.41}, "charges_of_unlike_sites_e": {"Fe1": 0.12, "Fe2": 0.08, "Fe3": 0.07}, "mean_basin_volumes_Å3": {"Fe": 11.4, "Ge": 14.7}}, "structure": {"cell": {"a": 4.07, "c": 5.004}, "sites": [["Fe", "1a", 0, 0, 0], ["Fe", "2d", "1/3", "2/3", 0.1737], ["Fe", "2d", "1/3", "2/3", 0.682], ["Ge", "1b", 0, 0, 0.5]], "relaxed_in": "r²SCAN", "starting_structure": "a calculated one from the Open Quantum Materials Database"}, "ground_state": {"method": "r²SCAN", "program": "our DFT code", "energy_above_hull_meV_per_atom": 7, "magnetic_order": "ferromagnetic"}, "run_times": {"this_property": ["Our DFT code, r²SCAN single point with Bader charges (6 atoms, 1,152 k-points, spin-polarised): 58 s on 4 vCPUs (AMD EPYC)."]}}